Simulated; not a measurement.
{"formula": "BaAl(BO3)F2", "space_group": "P-62c", "property": "point defect", "of": {"defect": "F vacancy"}, "method": {"name": "DD-RSH-CAM supercell at one k-point, with the atoms held where r²SCAN left them after a search in PBEsol, and corrected for its size", "program": "VASP 6.6.1, with our DFT code for the band gap and the permittivities, and pydefect 0.10.1 for the correction", "known_error": "Seven anion vacancies' levels were 0.2 eV from measured ones on average."}, "notes": ["Charges from +1 to −1 were calculated, in a supercell of 64 atoms whose images lie 9.8 Å apart. There, at one mean-value k-point, away from Γ, VASP relaxed five defect structures with PBEsol, and then, with r²SCAN, the best at each charge that the defect held. A relaxation stops, often at its first step in the second functional, once it is predicted to gain under 4 meV more in the first or 8 meV in the second, and that gain is counted. One that runs out of steps may have up to 50 meV left. The size correction (after Kumagai and Oba) uses a static permittivity of 8.7 to 9.3 by axis.", "In our tests on nine oxides of Zn, Cd or main-group metals, DD-RSH-CAM's gap was always wider than the measured one, by 0.7 eV on average. So this gap may be too wide, and levels may lie nearer one edge or both than is given.", "The remaining notes are on the crystal's structure and ground state.", "The gap in r²SCAN is typically 20 to 30% too narrow, by our tests."], "caution": "Some of these results are doubtful; see the notes after them.", "values": {"host_band_gap_eV": 10.95, "stable_charges": [1, 0, -1], "further_charges_may_be_stable": true, "transition_levels": [{"charges": "+1/0", "above_valence_band_eV": 8.01, "below_conduction_band_eV": 2.94}, {"charges": "0/-1", "above_valence_band_eV": 8.34, "below_conduction_band_eV": 2.61}]}, "structure": {"cell": {"a": 4.887, "c": 9.373}, "sites": [["Ba", "2a", 0, 0, 0], ["Al", "2c", "1/3", "2/3", 0.25], ["B", "2d", "2/3", "1/3", 0.25], ["O", "6h", 0.3829, 0.0555, 0.25], ["F", "4f", "1/3", "2/3", 0.0538]], "relaxed_in": "r²SCAN", "starting_structure": "a measured one from the Crystallography Open Database"}, "ground_state": {"method": "r²SCAN", "program": "our DFT code", "energy_above_hull_meV_per_atom": 0, "magnetic_order": "none"}, "notes_on_the_results": {"notes": ["VASP then ran DD-RSH-CAM on three of the defect's structures and on the perfect cell, with the atoms held. Those are the states that were stable in r²SCAN or might become so, and the hybrid hasn't tested any other charge. The valence-band top is the perfect cell's highest level, moved by r²SCAN's step from its k-point to the true top, and the gap of 10.9 eV is DD-RSH-CAM's by our DFT code. DD-RSH-CAM's share of exact exchange falls from 100% at short range to 38% at long range, which is the inverse of the crystal's electronic permittivity, and is half way between at 0.3 Å.", "As the Fermi level rises through the gap, the defect's charge goes from +1 to 0, then −1. (+1/0) lies 8.01 eV above the valence-band top and 2.94 eV below the conduction-band bottom. (0/−1) lies 8.34 eV above the valence-band top and 2.61 eV below the conduction-band bottom.", "Counting from the valence-band top, the study from r²SCAN's energies, in HSE06's gap of 8.3 eV, has (+1/0) at 6.05 eV; (0/−1) at 6.47 eV. That puts (+1/0) 2.25 eV and (0/−1) 1.83 eV below HSE06's conduction-band bottom.", "At a charge of +1, its nearest Al (at first 1.84 Å away) moves about 0.2 Å outwards. At a charge of 0, with one unpaired electron and 78% of the atoms' spin on one Al, three O and two Ba, its nearest Al (at first 1.84 Å away) moves by under 0.05 Å on average. At a charge of −1, its nearest Al (at first 1.84 Å away) moves about 0.6 Å inwards.", "The study in r²SCAN has these doubts, which the hybrid hasn't tested. With the Fermi level at the conduction-band bottom, O on F's site and a distant vacancy of O together cost 2.0 eV less, so there this vacancy may turn into such a pair.", "The remaining notes are on the crystal's structure and ground state.", "The crystal's relaxation began in space group P-6 with 16 atoms in the primitive cell, and ended within 0.03 Å of the higher symmetry of space group P-62c."]}, "run_times": {"this_property": ["Our DFT code, r²SCAN DFPT permittivity and Born charges with their ground state (16 atoms, 75 k-points, further k-points of its own for the field's response): 13 s on 16 vCPUs (AMD EPYC).", "Our DFT code, RPA@r²SCAN dielectric matrix at one q-point with its ground state (16 atoms, 4 k-points, 809 empty bands, 150 eV screening cutoff): 9 s on 16 vCPUs (AMD EPYC).", "Our DFT code, DD-RSH-CAM single point (16 atoms, 32 k-points): 23 s on 16 vCPUs (AMD EPYC).", "Our DFT code, DD-RSH-CAM's screened stand-in single point with band energies (16 atoms, 32 k-points, bands at 2 k-points): 34 s on 16 vCPUs (AMD EPYC).", "Our DFT code, r²SCAN single point (16 atoms, 75 k-points): 14 s on 4 vCPUs (AMD EPYC).", "Our DFT code, HSE06 single point with band energies (16 atoms, 32 k-points, bands at 2 k-points): 30 s on 16 vCPUs (AMD EPYC).", "Our DFT code, r²SCAN single point with band energies (16 atoms, 108 k-points, bands at 4 k-points): 13 s on 4 vCPUs (AMD EPYC).", "Our DFT code, r²SCAN DFPT Γ-point phonons, permittivity and Born charges with their ground state (16 atoms, 75 k-points, further k-points of its own for the field's response): 26 s on 16 vCPUs (AMD EPYC).", "pydefect, finite-size charge corrections, 6 runs: 2 to 3 s each on 4 vCPUs, summing to 14 s.", "Its runs, timed or not, include those on the perfect crystal, and the semilocal search for the defect's structures."]}}